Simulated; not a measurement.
{"material": "amorphous SiO₂/largely crystalline HfO₂ with an oxide layer of 75% V and 25% Ti", "family": "dipole layers between amorphous silica and largely crystalline hafnia", "design": {"dopant": "V", "codopant": "Ti", "share": 25}, "added_cations_1e14_per_cm2": {"Ti": 1.81, "V": 5.44}, "method": "Learned potentials made this structure. NEP89 quenched the two films, and PET-MAD relaxed them, and then, with every mass set to 25 u, melted the middle of the stack at 5000 K, held it at 3200 K for 4.5 ps, cooled it to 1400 K in 9 ps and then to 100 K, and relaxed it. r²SCAN at 500 eV (PAW, Γ point, dipole correction) then relaxed it for up to 12 steps, towards 0.12 eV/Å. Atoms tagged 0 stayed where the potentials put them, and those tagged 2 moved as one body. The undoped stacks' and crystalline oxides' values were calculated beforehand in the DFT code, with the same PAW files. A threshold shift is the vacuum step of a blank, which is the same stack with a layer of HfO₂, less this stack's.", "check_against_measurements": "This method missed its check: for six elements, differences between mean shifts were 0.32 V off, where 0.25 was allowed and predicting no change gives 0.44. That supports a large change's direction, and not its size. The other quantities are unchecked. Measured with Ti alone, in other stacks: about +0.25 V for 1 nm of its oxide (Maeng et al., Applied Physics Letters 96, 082905, 2010). No measured shift was compared for V.", "limits": "There is no silicon channel, gate metal or fixed charge, and the layer was put at the interface by hand. The potentials have no explicit long-range electrostatics. PET-MAD's energies favour large dipoles more than r²SCAN's do, so it probably exaggerates differences between layers. The slab's free faces can set its gap. The melt's height is fixed by an assumed volume for each oxide, which the added thickness mostly repeats.", "note": "This is one small glass. Its step scatters from glass to glass by 0.6 to 1.2 V, depending on the layer, so only the mean of many is a prediction. A state's shares are as the DFT code divides it among the atoms, and another division would give other shares.", "zero_of_the_shifts": "The blank only adds HfO₂ to HfO₂, which should shift nothing, yet its vacuum step lies 0.26 ± 0.05 V from that of the stack with no layer, for an unknown cause. So the zero of these shifts is unsure by about that much, and those from the blank were mostly more negative than the measured ones. This layer's mean shift is negative from the blank and positive from the stack with no layer, so the calculation doesn't show which way it moves a threshold.", "threshold_shift_of_all_cells_V": {"mean": -0.222, "standard_error": 0.061, "cells": 125, "mean_from_the_stack_with_no_layer": 0.061}, "r2SCAN": {"vacuum_step_hafnia_less_silica_eV": -1.306, "slab_gap_eV": 1.874, "highest_filled_state_shares": {"O": 0.95, "Si": 0.0, "Hf": 0.05, "V": 0.0, "Ti": 0.0}, "lowest_empty_state_shares": {"O": 0.24, "Si": 0.0, "Hf": 0.02, "V": 0.74, "Ti": 0.0}, "threshold_shift_V": -0.238, "largest_force_left_eV_per_angstrom": 0.072, "dopants": {"Ti": {"effective_coordination_number": 3.94, "oxygen_bond_angstrom": 1.82, "share_of_its_oxygens_on_Si": 0.43, "share_of_its_oxygens_on_Hf": 0.29}, "V": {"effective_coordination_number": 4.13, "oxygen_bond_angstrom": 1.727, "share_of_its_oxygens_on_Si": 0.35, "share_of_its_oxygens_on_Hf": 0.43}}, "Si_O_Si_bridges": 42, "oxygens_on_one_Si": 13, "O_O_bonds": 0}, "structure_from_the_learned_potentials": {"cell_angstrom": [10.5, 10.5, 30.0], "elements": "O Si Si Si O O O Si O O O O O O O Si O O Si Si O O Si O O Si O O Si O Si O Si O Si O O O Si O O O O O Si Si O O O Si O O O O Si O O Si O O O O O Si O Si O Si Si Si O O O O O Hf O Hf O O Hf Hf Hf Hf Hf O O O Hf O O O O Hf O Hf O O O O O O O O O O O O O Hf O Hf Hf O Hf Hf O O O O Hf Hf O O O Hf O O Hf O Hf Hf Hf O O O Hf O O O O Hf O O O O V O V O O Ti O O O O O V O Ti O V O O O V O O O O V", "tags": "111010100110101011000100100011101000011111101111011010101000010100111010111121111111212121222221221212221222122122211111211122211122221122122121111111111111111111111111111", "positions_angstrom": [[10.046, 7.787, 11.275], [6.23, 10.029, 10.254], [2.303, 9.119, 13.934], [6.634, 8.382, 7.657], [5.66, 3.55, 14.123], [3.826, 2.789, 8.972], [6.965, 9.535, 11.603], [9.465, 2.589, 8.425], [0.504, 2.255, 7.961], [9.598, 9.944, 12.68], [2.853, 9.506, 12.441], [0.215, 10.23, 7.918], [4.615, 9.941, 10.503], [9.564, 5.928, 6.237], [6.603, 1.086, 9.948], [0.152, 10.073, 6.283], [0.763, 3.321, 10.847], [7.712, 3.496, 10.889], [8.408, 1.641, 5.988], [4.251, 2.934, 7.432], [5.741, 6.997, 7.659], [5.021, 0.36, 12.954], [5.97, 5.375, 7.58], [7.142, 5.053, 6.516], [6.182, 5.335, 11.772], [5.689, 0.572, 6.25], [8.088, 7.968, 7.114], [10.138, 7.206, 8.548], [0.067, 1.901, 10.915], [1.323, 5.138, 12.79], [7.175, 4.967, 10.49], [8.391, 1.663, 7.623], [3.822, 2.852, 10.599], [6.766, 9.087, 9.099], [2.854, 0.858, 6.296], [1.548, 0.157, 5.624], [4.211, 0.313, 5.58], [1.045, 0.815, 10.16], [9.952, 6.668, 10.089], [4.013, 5.357, 13.485], [5.306, 2.902, 11.24], [7.665, 10.443, 14.241], [3.066, 4.252, 10.98], [4.683, 4.481, 7.133], [9.979, 8.377, 12.779], [3.881, 0.09, 11.815], [6.105, 8.654, 13.678], [9.312, 1.983, 9.903], [3.076, 2.492, 6.371], [6.775, 2.2, 11.119], [0.796, 5.768, 10.291], [6.43, 4.784, 9.016], [8.478, 5.946, 10.318], [9.149, 4.119, 8.028], [5.572, 4.989, 13.277], [2.651, 0.53, 7.906], [3.163, 8.288, 15.014], [9.586, 7.378, 7.014], [9.504, 0.503, 5.589], [8.792, 3.213, 5.589], [6.974, 1.133, 5.399], [3.221, 1.517, 11.348], [6.045, 9.573, 6.744], [5.593, 3.315, 15.752], [5.433, 1.809, 7.287], [8.686, 4.574, 6.534], [10.056, 1.805, 12.428], [6.57, 10.33, 12.994], [1.504, 4.672, 11.242], [1.196, 0.878, 8.54], [7.284, 1.369, 12.421], [10.424, 8.464, 6.117], [8.509, 8.066, 20.971], [10.192, 7.175, 16.412], [4.957, 3.162, 21.045], [1.577, 1.295, 19.091], [10.238, 1.349, 22.786], [3.136, 3.79, 20.451], [7.008, 0.01, 18.545], [8.368, 5.115, 20.28], [5.062, 1.059, 18.324], [10.165, 9.343, 20.507], [10.096, 4.198, 20.427], [8.559, 1.415, 19.151], [6.738, 5.128, 24.174], [1.591, 2.56, 20.848], [4.989, 9.08, 24.539], [2.791, 5.078, 18.598], [4.989, 7.712, 23.068], [8.37, 2.514, 14.419], [3.233, 3.878, 22.588], [6.738, 6.596, 22.78], [10.241, 3.877, 22.591], [10.237, 5.126, 24.177], [3.236, 1.348, 22.783], [0.881, 4.159, 17.255], [4.985, 3.831, 24.539], [1.49, 9.077, 24.54], [5.031, 10.474, 20.176], [10.237, 6.596, 22.784], [5.257, 1.905, 16.437], [1.49, 3.83, 24.551], [1.487, 1.019, 24.601], [8.488, 1.023, 24.6], [2.14, 2.928, 14.297], [8.484, 6.275, 24.598], [6.745, 3.875, 22.591], [4.989, 1.021, 24.593], [6.879, 7.989, 18.698], [4.988, 2.462, 23.067], [6.745, 9.125, 22.585], [3.349, 8.79, 16.982], [1.487, 7.711, 23.065], [1.486, 6.273, 24.598], [8.488, 7.714, 23.066], [1.467, 6.666, 19.465], [8.699, 9.38, 17.042], [0.134, 5.358, 18.655], [1.876, 5.183, 15.858], [1.416, 7.922, 21.009], [10.238, 10.374, 24.171], [3.404, 9.274, 20.418], [5.024, 8.038, 20.969], [1.306, 9.239, 16.846], [3.239, 6.597, 22.784], [6.74, 10.377, 24.17], [10.24, 9.126, 22.584], [8.545, 2.67, 20.86], [6.781, 3.905, 20.387], [1.492, 5.169, 20.811], [1.487, 2.464, 23.075], [8.49, 2.466, 23.072], [3.237, 10.373, 24.17], [8.493, 3.831, 24.549], [4.476, 4.36, 16.375], [10.448, 8.019, 18.928], [3.237, 5.126, 24.175], [6.741, 1.348, 22.78], [10.225, 0.86, 14.905], [4.989, 6.273, 24.601], [8.491, 9.08, 24.541], [6.79, 9.165, 20.481], [3.237, 9.125, 22.583], [8.586, 1.778, 17.072], [2.3, 0.1, 14.686], [9.851, 4.053, 16.08], [6.978, 9.018, 17.412], [4.435, 6.927, 17.183], [7.153, 7.569, 14.347], [6.652, 2.421, 19.05], [1.516, 2.146, 16.973], [1.446, 1.548, 15.222], [2.93, 7.965, 18.868], [10.398, 2.832, 18.912], [5.244, 9.659, 17.086], [7.019, 7.836, 16.024], [3.453, 2.392, 19.003], [10.273, 8.541, 17.207], [5.462, 5.05, 19.037], [2.42, 4.744, 14.19], [7.001, 3.914, 16.35], [8.466, 3.036, 15.989], [6.524, 5.975, 14.188], [10.274, 0.247, 18.932], [3.164, 10.499, 18.297], [9.095, 0.871, 13.624], [8.416, 0.015, 20.638], [1.667, 10.388, 20.542], [0.873, 8.372, 13.632], [8.778, 7.647, 13.645], [4.379, 5.387, 17.778]]}, "structure_after_r2SCAN": {"cell_angstrom": [10.5, 10.5, 30.0], "elements": "O Si Si Si O O O Si O O O O O O O Si O O Si Si O O Si O O Si O O Si O Si O Si O Si O O O Si O O O O O Si Si O O O Si O O O O Si O O Si O O O O O Si O Si O Si Si Si O O O O O Hf O Hf O O Hf Hf Hf Hf Hf O O O Hf O O O O Hf O Hf O O O O O O O O O O O O O Hf O Hf Hf O Hf Hf O O O O Hf Hf O O O Hf O O Hf O Hf Hf Hf O O O Hf O O O O Hf O O O O V O V O O Ti O O O O O V O Ti O V O O O V O O O O V", "tags": "111010100110101011000100100011101000011111101111011010101000010100111010111121111111212121222221221212221222122122211111211122211122221122122121111111111111111111111111111", "positions_angstrom": [[10.183, 7.884, 11.243], [6.348, 10.144, 10.203], [2.475, 9.312, 13.839], [6.634, 8.382, 7.657], [5.818, 3.81, 13.947], [3.826, 2.789, 8.972], [7.08, 9.679, 11.564], [9.465, 2.589, 8.425], [0.504, 2.255, 7.961], [9.75, 10.113, 12.589], [3.005, 9.633, 12.338], [0.215, 10.23, 7.918], [4.738, 10.15, 10.45], [9.564, 5.928, 6.237], [6.774, 1.183, 9.878], [0.152, 10.073, 6.283], [0.92, 3.398, 10.737], [7.815, 3.63, 10.868], [8.408, 1.641, 5.988], [4.251, 2.934, 7.432], [5.741, 6.997, 7.659], [5.157, 0.531, 12.915], [5.97, 5.375, 7.58], [7.142, 5.053, 6.516], [6.252, 5.525, 11.644], [5.689, 0.572, 6.25], [8.088, 7.968, 7.114], [10.138, 7.206, 8.548], [0.184, 2.003, 10.875], [1.398, 5.288, 12.691], [7.252, 5.07, 10.424], [8.391, 1.663, 7.623], [3.907, 2.955, 10.579], [6.766, 9.087, 9.099], [2.854, 0.858, 6.296], [1.548, 0.157, 5.624], [4.211, 0.313, 5.58], [1.103, 0.852, 10.161], [10.025, 6.741, 10.088], [4.152, 5.659, 13.348], [5.418, 2.986, 11.142], [7.826, 10.663, 14.197], [3.186, 4.378, 10.948], [4.683, 4.481, 7.133], [10.148, 8.553, 12.714], [4.016, 0.259, 11.776], [6.27, 8.888, 13.672], [9.373, 2.048, 9.931], [3.076, 2.492, 6.371], [6.901, 2.312, 11.044], [0.868, 5.842, 10.226], [6.43, 4.784, 9.016], [8.541, 6.057, 10.289], [9.149, 4.119, 8.028], [5.696, 5.257, 13.152], [2.651, 0.53, 7.906], [3.386, 8.512, 14.891], [9.586, 7.378, 7.014], [9.504, 0.503, 5.589], [8.792, 3.213, 5.589], [6.974, 1.133, 5.399], [3.288, 1.668, 11.381], [6.045, 9.573, 6.744], [5.836, 3.647, 15.577], [5.433, 1.809, 7.287], [8.686, 4.574, 6.534], [10.249, 1.974, 12.41], [6.714, 10.51, 12.944], [1.611, 4.77, 11.165], [1.196, 0.878, 8.54], [7.423, 1.512, 12.357], [10.424, 8.464, 6.117], [8.857, 8.518, 20.75], [10.484, 7.494, 16.258], [5.31, 3.612, 20.82], [1.914, 1.706, 18.888], [10.595, 1.831, 22.568], [3.485, 4.231, 20.231], [7.341, 0.393, 18.364], [8.732, 5.546, 20.053], [5.386, 1.459, 18.154], [10.506, 9.771, 20.292], [10.448, 4.627, 20.219], [8.898, 1.838, 18.966], [7.095, 5.61, 23.957], [1.92, 3.028, 20.621], [5.346, 9.562, 24.322], [3.174, 5.511, 18.418], [5.346, 8.194, 22.851], [8.584, 2.739, 14.248], [3.591, 4.36, 22.371], [7.095, 7.078, 22.562], [10.598, 4.36, 22.374], [10.594, 5.609, 23.96], [3.593, 1.831, 22.566], [1.113, 4.491, 17.04], [5.342, 4.313, 24.322], [1.848, 9.559, 24.323], [5.355, 10.913, 19.99], [10.594, 7.079, 22.567], [5.536, 2.239, 16.26], [1.847, 4.312, 24.334], [1.844, 1.502, 24.384], [8.845, 1.505, 24.382], [2.352, 3.155, 14.138], [8.841, 6.757, 24.381], [7.102, 4.358, 22.374], [5.346, 1.503, 24.376], [7.187, 8.384, 18.542], [5.346, 2.944, 22.85], [7.102, 9.607, 22.368], [3.678, 9.174, 16.787], [1.844, 8.194, 22.848], [1.844, 6.756, 24.381], [8.846, 8.196, 22.849], [1.806, 7.085, 19.247], [8.99, 9.728, 16.819], [0.492, 5.743, 18.438], [2.147, 5.505, 15.684], [1.785, 8.371, 20.779], [10.595, 10.856, 23.954], [3.737, 9.69, 20.206], [5.371, 8.483, 20.752], [1.602, 9.568, 16.689], [3.597, 7.08, 22.566], [7.097, 10.859, 23.953], [10.597, 9.608, 22.367], [8.899, 3.121, 20.65], [7.136, 4.344, 20.172], [1.848, 5.624, 20.61], [1.844, 2.947, 22.858], [8.847, 2.948, 22.855], [3.594, 10.855, 23.953], [8.85, 4.314, 24.332], [4.753, 4.717, 16.204], [10.752, 8.398, 18.741], [3.594, 5.608, 23.958], [7.099, 1.83, 22.563], [10.432, 1.045, 14.838], [5.347, 6.756, 24.384], [8.848, 9.562, 24.324], [7.134, 9.611, 20.279], [3.594, 9.607, 22.366], [8.884, 2.155, 16.885], [2.518, 0.327, 14.541], [10.126, 4.381, 15.815], [7.287, 9.39, 17.243], [4.776, 7.319, 16.971], [7.337, 7.783, 14.285], [6.999, 2.825, 18.859], [1.783, 2.469, 16.782], [1.666, 1.79, 15.071], [3.284, 8.362, 18.655], [10.71, 3.231, 18.701], [5.582, 10.02, 16.886], [7.303, 8.061, 15.951], [3.787, 2.808, 18.796], [10.56, 8.882, 17.018], [5.846, 5.464, 18.808], [2.588, 4.984, 14.029], [7.263, 4.258, 16.118], [8.723, 3.372, 15.769], [6.673, 6.214, 14.065], [10.608, 0.646, 18.72], [3.496, 10.898, 18.088], [9.28, 1.028, 13.58], [8.763, 0.467, 20.449], [2.015, 10.83, 20.338], [1.038, 8.566, 13.571], [8.951, 7.839, 13.59], [4.729, 5.786, 17.577]]}, "run_times": ["melt and quench of 2 cells with the learned potential PET-MAD, 64 runs (171 atoms): 2,806 to 5,474 s each on 4 vCPUs (AMD EPYC, Intel Xeon).", "r²SCAN relaxation, 127 runs (171 atoms): 115 to 875 s each on 16 vCPUs (AMD EPYC, Intel Xeon).", "HSE06 single point, 4 runs (171 atoms): 516 to 1,240 s each on 16 vCPUs (AMD EPYC, Intel Xeon)."]}